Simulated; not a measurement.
{"formula": "La7Pd3", "space_group": "P6_3mc", "property": "Raman spectrum", "method": {"name": "harmonic modes at Γ, from force constants by perturbation theory in r²SCAN", "program": "The DFT code, with our own scripts for the modes and their symmetries", "known_error": "In our tests on 8 metals, half of 23 measured Raman lines were met within 2.1%, but three were 13 to 15% off."}, "notes": ["The lines' areas aren't calculated.", "The k-points can move a metal's low modes far: in our tests a denser mesh raised one by half in one metal, and made a large imaginary one real in another."], "caution": "Some of these results are doubtful; see the notes after them.", "values": {"lines_allowed_by_symmetry": 25, "strongest_line_cm-1": null, "strongest_line_percent_of_area": null, "strongest_line_efficiency_1e-9_per_cm_per_sr": null, "total_efficiency_1e-9_per_cm_per_sr": null, "lines": [{"frequency_cm-1": 40, "symmetry": "E2", "kinetic_energy_and_motion": "La 80%, Pd 20%"}, {"frequency_cm-1": 43, "symmetry": "E1", "kinetic_energy_and_motion": "La 88%"}, {"frequency_cm-1": 44, "symmetry": "A1", "kinetic_energy_and_motion": "La 85%"}, {"frequency_cm-1": 48, "symmetry": "E2", "kinetic_energy_and_motion": "La 85%"}, {"frequency_cm-1": 54, "symmetry": "E1", "kinetic_energy_and_motion": "La 63%, Pd 37%"}, {"frequency_cm-1": 56, "symmetry": "E2", "kinetic_energy_and_motion": "La 87%"}, {"frequency_cm-1": 57, "symmetry": "E1", "kinetic_energy_and_motion": "La 74%, Pd 26%"}, {"frequency_cm-1": 65, "symmetry": "E2", "kinetic_energy_and_motion": "La 65%, Pd 35%"}, {"frequency_cm-1": 67, "symmetry": "E2", "kinetic_energy_and_motion": "La 54%, Pd 46%"}, {"frequency_cm-1": 73, "symmetry": "E1", "kinetic_energy_and_motion": "La 57%, Pd 43%"}, {"frequency_cm-1": 75, "symmetry": "A1", "kinetic_energy_and_motion": "La 67%, Pd 33%"}, {"frequency_cm-1": 78, "symmetry": "E1", "kinetic_energy_and_motion": "La 66%, Pd 34%"}, {"frequency_cm-1": 80, "symmetry": "A1", "kinetic_energy_and_motion": "La 90%"}, {"frequency_cm-1": 81, "symmetry": "E2", "kinetic_energy_and_motion": "La 69%, Pd 31%"}, {"frequency_cm-1": 87, "symmetry": "E1", "kinetic_energy_and_motion": "La 70%, Pd 30%"}, {"frequency_cm-1": 89, "symmetry": "A1", "kinetic_energy_and_motion": "La 71%, Pd 29%"}, {"frequency_cm-1": 91, "symmetry": "E2", "kinetic_energy_and_motion": "Pd 65%, La 35%"}, {"frequency_cm-1": 93, "symmetry": "A1", "kinetic_energy_and_motion": "La 79%, Pd 21%"}, {"frequency_cm-1": 97, "symmetry": "E1", "kinetic_energy_and_motion": "La 72%, Pd 28%"}, {"frequency_cm-1": 100, "symmetry": "E2", "kinetic_energy_and_motion": "La 85%"}, {"frequency_cm-1": 104, "symmetry": "E2", "kinetic_energy_and_motion": "La 95%"}, {"frequency_cm-1": 110, "symmetry": "E1", "kinetic_energy_and_motion": "La 60%, Pd 40%"}, {"frequency_cm-1": 112, "symmetry": "A1", "kinetic_energy_and_motion": "Pd 67%, La 33%"}, {"frequency_cm-1": 113, "symmetry": "E2", "kinetic_energy_and_motion": "Pd 55%, La 45%"}, {"frequency_cm-1": 120, "symmetry": "E1", "kinetic_energy_and_motion": "La 74%, Pd 26%"}], "optical_modes_by_where_symmetry_allows_them": {"Raman": "10E2", "Raman and infrared": "6A1 + 9E1", "neither Raman nor infrared": "3A2 + 7B1 + 3B2"}}, "structure": {"cell": {"a": 10.355, "c": 6.633}, "sites": [["La", "2b", "1/3", "2/3", 0], ["La", "6c", 0.1253, 0.8747, 0.215], ["La", "6c", 0.4634, 0.5366, 0.5159], ["Pd", "6c", 0.1883, 0.8117, 0.7599]], "relaxed_in": "r²SCAN", "starting_structure": "a calculated one from the Materials Project"}, "ground_state": {"method": "r²SCAN", "program": "dft", "energy_above_hull_meV_per_atom": 0, "magnetic_order": "none"}, "notes_on_the_results": {"notes": ["In r²SCAN the crystal has no gap, so any laser would be in resonance.", "A separate calculation of its harmonic spectrum, by frozen waves, found no imaginary mode at its own wavevectors."]}, "run_times": {"this_property": ["r²SCAN DFPT Γ-point phonons with their ground state (20 atoms, 200 k-points): 2.4 h on 16 vCPUs (Intel Xeon)."]}}